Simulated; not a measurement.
{"material": "Pna2₁ LiB₃O₅(100) on R-3c GaF₃(01-12)", "family": "junctions of semiconductors and insulators", "design": {"substrate": "GaF3", "film": "LiB3O5", "fit": 1}, "method": "One abrupt interface between two stoichiometric slabs in vacuum, at 0 K, with the film strained to the substrate. Indices are on the axes of each space group's standard setting. Each crystal was relaxed beforehand in r²SCAN+rVV10 in VASP. The learned potential PET-MAD ranked its faces and endings, and with D3 chose the arrangement, and but for magnetic metals and some other magnets set the film's thinning and inner displacements and each slab's far face, which DFT holds as they are. r²SCAN+rVV10 in our DFT code (PAW, 480 eV, dipole correction) relaxed up to 6 Å on each side of the interface, and the same atoms of each slab alone, for up to three pairs of endings. The values are those of the pair with the highest work of separation less the cost of its two cuts, which is the potential's less what the bare slabs gain in DFT. Band edges are those of the unstrained bulk crystals in HSE06, plus any spin–orbit shift from r²SCAN in VASP, lined up by the atoms' potentials in each slab's middle, and followed to the interface along any field there.", "check_against_measurements": {"summary": "The valence offsets were compared with published measurements on 103 pairs, whatever face was measured, and the conduction offsets on 40, many of them derived from measured gaps. They were 0.91 and 0.93 eV off (root mean square). Half of the valence offsets were within 0.38 eV, but 19 missed by over 1 eV, and the worst by 3.9 eV. Sorted afterwards, those with a face that is said to be made neutral by a partly filled plane, or with a warning of a field, did no better than predicting no change, and those with a gap of over 6 eV were about 1.2 eV off. The work and the dipole are unchecked. About a fifth of the library was added after this comparison: most of its magnets, ordered alloys and semimetals, every crystal of over 24 atoms, and those with Pr, Nd or a noble gas.", "properties": {"valence offset": {"bar": "missed, with a mean error in a change of 0.92 eV, against a bar of 0.35 and 1.76 for predicting no change", "least_change_taken_as_resolved": "0.95 eV"}, "conduction offset": {"bar": "missed, with a mean error in a change of 0.70 eV, against a bar of 0.35 and 1.42 for predicting no change", "least_change_taken_as_resolved": "0.95 eV"}}}, "known_limit": "Our DFT code often warns that a k-mesh, which is shifted off Γ, lacks the crystal's symmetry. For 107 bulk crystals with that warning, the HSE06 gaps were within 0.1 eV of VASP's. Its effect on the slabs is untested.", "warnings": ["Only those faces of LiB₃O₅ that have small cells were tried, so it may have one of lower energy.", "Nothing tests how far the two crystals would react in time, or whether this interface could be grown. Other faces, endings or oxygen contents can give very different values."], "caution": "Some of these results are doubtful; see the notes after them.", "substrate": {"formula": "GaF3", "space_group": "R-3c", "lattice_lengths_A": [4.829, 4.829, 13.186], "face": "(01-12)", "cells_in_the_ending": 1, "outer_planes_before_relaxing": "F, F₂ at 1.3 Å, Ga₂ at 1.8 Å, F₂ at 2.2 Å (the cut goes through a plane of F₂, and leaves it partly filled, with F)", "on_the_relaxed_bare_face": "each element's outermost atom lies at a depth of 0.0 Å for F and 1.6 Å for Ga", "hse06_gap_eV": 7.76, "r2scan_rvv10_gap_without_spin_orbit_coupling_eV": 6.19, "spin_orbit_coupling_included": true, "bare_ionisation_energy_eV": 13.28, "bare_electron_affinity_eV": 5.52}, "film": {"formula": "LiB3O5", "space_group": "Pna2_1", "lattice_lengths_A": [8.302, 7.328, 5.168], "face": "(100)", "cells_in_the_ending": 1, "outer_planes_before_relaxing": "LiO, B at 1.1 Å, O₂ at 1.6 Å, BO at 2.3 Å (the cut goes through a plane of LiO₂, and leaves it partly filled, with LiO)", "on_the_relaxed_bare_face": "each element's outermost atom lies at a depth of 0.0 Å for O, 0.2 Å for Li and 0.9 Å for B", "note": "The lattice lengths are the unstrained crystal's, and the bare levels the strained film's.", "hse06_gap_eV": 8.42, "r2scan_rvv10_gap_without_spin_orbit_coupling_eV": 7.15, "spin_orbit_coupling_included": false, "bare_ionisation_energy_eV": 9.14, "bare_electron_affinity_eV": 0.72}, "fit": "2 cells of LiB₃O₅(100) on 3 of GaF₃(01-12), with [001] along [01-1-1], in 75.4 Å² and 324 atoms; the film is strained by +0.7% and −1.1% in the plane and +0.4% along its normal", "values": {"valence_offset_eV": 1.4, "conduction_offset_eV": 2.05, "work_of_separation_J_per_m2": 1.08, "shortest_distance_across_A": 1.85, "interface_dipole_eV": -2.74, "alignment": "staggered (type II), with the lower conduction edge in GaF₃ and the higher valence edge in LiB₃O₅"}, "standard_errors": {}, "definitions": {"valence_offset_eV": "The film's valence edge less the substrate's.", "conduction_offset_eV": "The film's conduction edge less the substrate's.", "work_of_separation_J_per_m2": "The energy to part the interface into two relaxed slabs, with the film still strained.", "shortest_distance_across_A": "The shortest distance between an atom of the substrate and one of the film.", "interface_dipole_eV": "How far joining raises the film's levels against the substrate's, from where a common vacuum level puts them."}, "search": ["the learned potential PET-MAD, with D3's dispersion, relaxed 64 placings of 2 pairs of endings, and has a work of separation of 1.09 J/m² for this one", "GaF₃ ends, before relaxing and in one cell of its face, in F, F₂ at 1.3 Å, Ga₂ at 1.8 Å, F₂ at 2.2 Å (the cut goes through a plane of F₂, and leaves it partly filled, with F)", "LiB₃O₅ ends, before relaxing and in one cell of its face, in LiO, B at 1.1 Å, O₂ at 1.6 Å, BO at 2.3 Å (the cut goes through a plane of LiO₂, and leaves it partly filled, with LiO)"], "other_endings": ["in the same DFT with LiB₃O₅ ending in O, B at 0.4 Å, BO at 0.7 Å, LiO₂ at 1.2 Å (the cut goes through a plane of O₂, and leaves it partly filled, with O), which ranks 0.06 J/m² behind: valence offset +2.56 eV, conduction offset +3.22 eV, dipole −1.82 eV and work of separation 0.99 J/m², with a bare ionisation energy of 8.89 eV for LiB₃O₅ and B–F nearest across (its joined cell's furthest atom, of O, moved 1.70 Å; less sure, for a rearranged joined cell)"], "bonding": "shortest distance across 1.85 Å (O–Ga, the film's atom first); contacts within 1.17 times their covalent radii and 0.7 Å of both atoms' shortest: O–Ga 2.7 per nm² at 1.85–1.87 Å, Li–F 5.3 per nm² at 1.88–1.97 Å", "structure": {"cell_A": [[0.0, 5.205, 0.0], [-14.487, 0.0, 0.0], [0.0, 0.0, 57.6]], "symbols": "F F F Ga Ga F F F F F F Ga Ga F F F F F F Ga Ga F F F F F F Ga Ga F F F F F F Ga Ga F F F F F F Ga Ga F F F F F F Ga Ga F F F F F F Ga Ga F F F F F F Ga Ga F F F F F F Ga Ga F F F F F F Ga Ga F F F F F F Ga Ga F F F F F F Ga Ga F F F F F F Ga Ga F F F F F F Ga Ga F F F F F F Ga Ga F F F F F F Ga Ga F F F F F F Ga Ga F F F O Li B O O O B B O O B B O O O Li O B B O Li O O O B B O O B B O O O Li O B B O Li O O O B B O O B B O O O Li O B B O Li O O O B B O O B B O O O Li O B B O Li O O O B B O O B B O O O B Li O O Li B O O O B B O O B B O O O Li O B B O Li O O O B B O O B B O O O Li O B B O Li O O O B B O O B B O O O Li O B B O Li O O O B B O O B B O O O Li O B B O Li O O O B B O O B B O O O B Li O", "substrate_atoms": 144, "positions_from_the_learned_potential_A": [[-7.86, 4.51, 6.51], [-5.62, 0.24, 7.79], [-6.17, 2.79, 7.73], [-7.2, 4.38, 8.12], [-9.66, 1.75, 8.46], [-8.69, 3.29, 8.74], [-8.1, 0.81, 8.73], [-5.55, 1.61, 10.14], [-6.63, 4.22, 9.98], [-8.14, 2.46, 11.35], [-8.77, 5.07, 11.34], [-9.65, 1.45, 11.87], [-7.23, 4.06, 11.79], [-6.37, 0.45, 12.31], [-5.71, 3.06, 12.31], [-7.9, 3.87, 13.59], [-9.0, 1.27, 13.59], [-5.71, 4.69, 14.88], [-6.37, 2.08, 14.88], [-7.24, 3.69, 15.36], [-9.66, 1.09, 15.36], [-8.78, 2.69, 15.84], [-8.12, 0.09, 15.84], [-5.49, 0.91, 17.12], [-6.59, 3.51, 17.12], [-8.12, 1.72, 18.41], [-8.78, 4.32, 18.41], [-9.66, 0.72, 18.89], [-7.24, 3.33, 18.89], [-6.37, 4.93, 19.37], [-5.71, 2.33, 19.37], [-7.9, 3.15, 20.66], [-9.0, 0.54, 20.66], [-5.71, 3.96, 21.94], [-6.37, 1.36, 21.94], [-7.24, 2.97, 22.36], [-9.66, 0.36, 22.39], [-8.73, 1.95, 22.91], [-8.12, 4.55, 22.88], [-5.56, 0.22, 24.21], [-6.42, 2.81, 24.06], [-8.03, 1.01, 25.44], [-8.72, 3.55, 25.38], [-9.57, 0.01, 25.91], [-7.16, 2.63, 25.7], [-6.45, 4.15, 26.47], [-5.88, 1.61, 26.54], [-9.04, 4.82, 27.61], [-3.03, 4.51, 6.51], [-0.79, 0.24, 7.79], [-1.34, 2.79, 7.73], [-2.37, 4.38, 8.12], [-4.83, 1.75, 8.46], [-3.86, 3.29, 8.74], [-3.27, 0.81, 8.73], [-0.72, 1.61, 10.14], [-1.8, 4.22, 9.98], [-3.31, 2.46, 11.35], [-3.94, 5.07, 11.34], [-4.82, 1.45, 11.87], [-2.4, 4.06, 11.79], [-1.54, 0.45, 12.31], [-0.88, 3.06, 12.31], [-3.07, 3.87, 13.59], [-4.17, 1.27, 13.59], [-0.88, 4.69, 14.88], [-1.54, 2.08, 14.88], [-2.41, 3.69, 15.36], [-4.83, 1.09, 15.36], [-3.95, 2.69, 15.84], [-3.29, 0.09, 15.84], [-0.66, 0.91, 17.12], [-1.76, 3.51, 17.12], [-3.29, 1.72, 18.41], [-3.95, 4.32, 18.41], [-4.83, 0.72, 18.89], [-2.41, 3.33, 18.89], [-1.54, 4.93, 19.37], [-0.88, 2.33, 19.37], [-3.07, 3.15, 20.66], [-4.17, 0.54, 20.66], [-0.88, 3.96, 21.94], [-1.54, 1.36, 21.94], [-2.41, 2.96, 22.43], [-4.83, 0.36, 22.42], [-3.96, 1.95, 22.89], [-3.32, 4.56, 22.91], [-0.59, 0.16, 24.25], [-1.85, 2.8, 24.24], [-3.42, 1.03, 25.46], [-4.05, 3.62, 25.41], [-4.91, 5.2, 25.97], [-2.55, 2.6, 26.02], [-1.63, 4.24, 26.5], [-1.02, 1.61, 26.45], [-4.33, 5.12, 27.67], [-12.69, 4.51, 6.51], [-10.45, 0.24, 7.79], [-11.0, 2.79, 7.73], [-12.03, 4.38, 8.12], [-0.0, 1.75, 8.46], [-13.51, 3.29, 8.74], [-12.93, 0.81, 8.73], [-10.38, 1.61, 10.14], [-11.46, 4.22, 9.98], [-12.97, 2.46, 11.35], [-13.6, 5.07, 11.34], [-14.48, 1.45, 11.87], [-12.06, 4.06, 11.79], [-11.19, 0.45, 12.31], [-10.54, 3.06, 12.31], [-12.73, 3.87, 13.59], [-13.83, 1.27, 13.59], [-10.54, 4.69, 14.88], [-11.19, 2.08, 14.88], [-12.07, 3.69, 15.36], [0.0, 1.09, 15.36], [-13.61, 2.69, 15.84], [-12.95, 0.09, 15.84], [-10.32, 0.91, 17.12], [-11.42, 3.51, 17.12], [-12.95, 1.72, 18.41], [-13.61, 4.32, 18.41], [0.0, 0.72, 18.89], [-12.07, 3.33, 18.89], [-11.19, 4.93, 19.37], [-10.54, 2.33, 19.37], [-12.73, 3.15, 20.66], [-13.83, 0.54, 20.66], [-10.54, 3.96, 21.94], [-11.19, 1.36, 21.94], [-12.08, 2.96, 22.42], [-0.01, 0.36, 22.44], [-13.61, 1.96, 22.89], [-12.95, 4.57, 22.9], [-10.24, 0.17, 24.17], [-11.47, 2.79, 24.21], [-12.94, 1.0, 25.52], [-13.62, 3.59, 25.63], [-14.48, 0.03, 26.07], [-12.07, 2.58, 26.01], [-11.14, 4.24, 26.35], [-10.38, 1.65, 26.31], [-13.99, 0.02, 27.81], [-0.5, 0.02, 51.09], [-14.09, 1.5, 50.86], [-0.89, 4.4, 50.19], [-0.34, 3.09, 50.02], [-1.87, 4.7, 49.18], [-13.87, 1.54, 48.62], [-0.32, 2.47, 48.8], [-9.27, 3.95, 48.07], [-1.28, 2.79, 47.84], [-12.25, 0.06, 47.72], [-13.35, 0.98, 47.39], [-11.09, 0.14, 47.1], [-10.15, 4.3, 47.08], [-14.43, 0.22, 46.7], [-12.92, 2.05, 46.46], [-1.49, 1.42, 46.38], [-10.7, 1.22, 46.31], [-11.72, 2.06, 45.85], [-14.11, 4.62, 45.65], [-0.61, 3.71, 45.25], [-9.8, 3.93, 45.02], [-12.94, 4.67, 44.99], [-11.42, 2.85, 44.78], [-1.13, 1.62, 44.44], [-0.23, 2.65, 44.45], [-12.49, 3.61, 44.08], [-13.58, 2.68, 43.72], [-9.96, 0.08, 43.59], [-1.62, 1.01, 43.22], [-11.1, 0.05, 42.86], [-11.99, 4.22, 42.86], [-0.54, 0.24, 42.56], [-9.29, 2.06, 42.29], [-13.39, 1.32, 42.26], [-11.44, 1.1, 42.02], [-10.45, 2.01, 41.62], [-0.83, 4.64, 41.5], [-14.34, 3.74, 41.07], [-12.39, 3.9, 40.87], [-2.02, 4.63, 40.86], [-10.77, 2.81, 40.56], [-13.82, 1.66, 40.26], [-0.23, 2.68, 40.26], [-9.7, 3.6, 39.91], [-1.37, 2.67, 39.54], [-12.23, 0.07, 39.43], [-13.32, 1.0, 39.05], [-11.09, 0.08, 38.71], [-10.2, 4.26, 38.71], [-14.39, 0.21, 38.4], [-12.89, 2.03, 38.1], [-1.53, 1.29, 38.1], [-10.72, 1.14, 37.9], [-11.7, 2.04, 37.47], [-14.08, 4.61, 37.35], [-0.57, 3.7, 36.95], [-9.77, 3.92, 36.71], [-12.91, 4.66, 36.67], [-11.4, 2.85, 36.41], [-1.13, 1.62, 36.11], [-0.23, 2.65, 36.11], [-12.49, 3.61, 35.75], [-13.58, 2.68, 35.38], [-9.96, 0.08, 35.26], [-1.62, 1.01, 34.88], [-11.1, 0.05, 34.52], [-11.99, 4.22, 34.52], [-0.54, 0.24, 34.25], [-9.31, 2.07, 33.98], [-13.39, 1.25, 34.04], [-11.46, 1.11, 33.73], [-10.47, 2.01, 33.3], [-0.84, 4.65, 33.18], [-14.32, 3.78, 32.76], [-12.37, 3.92, 32.62], [-2.03, 4.64, 32.57], [-10.79, 2.79, 32.24], [-13.83, 1.61, 32.12], [-0.25, 2.68, 32.02], [-9.76, 3.6, 31.52], [-1.38, 2.63, 31.36], [-12.28, 0.09, 31.21], [-13.09, 1.2, 31.04], [-11.36, 5.05, 30.19], [-10.39, 4.13, 30.32], [-13.14, 1.92, 29.91], [-11.48, 0.49, 28.99], [-12.33, 1.61, 28.81], [-10.59, 3.97, 28.2], [-12.21, 2.52, 27.87], [-7.75, 0.02, 51.09], [-6.85, 1.5, 50.86], [-8.14, 4.4, 50.19], [-7.58, 3.09, 50.02], [-9.11, 4.7, 49.18], [-6.62, 1.54, 48.62], [-7.57, 2.47, 48.8], [-2.02, 3.95, 48.07], [-8.53, 2.79, 47.84], [-5.01, 0.06, 47.72], [-6.1, 0.98, 47.39], [-3.84, 0.14, 47.1], [-2.91, 4.3, 47.08], [-7.19, 0.22, 46.7], [-5.68, 2.05, 46.46], [-8.74, 1.42, 46.38], [-3.46, 1.22, 46.31], [-4.48, 2.06, 45.85], [-6.87, 4.62, 45.65], [-7.85, 3.71, 45.25], [-2.56, 3.93, 45.02], [-5.7, 4.67, 44.99], [-4.17, 2.85, 44.78], [-8.37, 1.62, 44.44], [-7.48, 2.65, 44.45], [-5.24, 3.61, 44.08], [-6.34, 2.68, 43.72], [-2.71, 0.08, 43.59], [-8.87, 1.01, 43.22], [-3.85, 0.05, 42.86], [-4.75, 4.22, 42.86], [-7.78, 0.24, 42.56], [-2.04, 2.06, 42.29], [-6.15, 1.32, 42.26], [-4.19, 1.1, 42.02], [-3.21, 2.01, 41.62], [-8.08, 4.64, 41.5], [-7.09, 3.74, 41.07], [-5.15, 3.9, 40.87], [-9.27, 4.63, 40.86], [-3.52, 2.81, 40.56], [-6.58, 1.66, 40.26], [-7.47, 2.68, 40.26], [-2.45, 3.6, 39.91], [-8.61, 2.67, 39.54], [-4.99, 0.07, 39.43], [-6.08, 1.0, 39.05], [-3.85, 0.08, 38.71], [-2.95, 4.26, 38.71], [-7.15, 0.21, 38.4], [-5.65, 2.03, 38.1], [-8.77, 1.29, 38.1], [-3.48, 1.14, 37.9], [-4.46, 2.04, 37.47], [-6.83, 4.61, 37.35], [-7.82, 3.7, 36.95], [-2.53, 3.92, 36.71], [-5.67, 4.66, 36.67], [-4.16, 2.85, 36.41], [-8.37, 1.62, 36.11], [-7.48, 2.65, 36.11], [-5.24, 3.61, 35.75], [-6.34, 2.68, 35.38], [-2.71, 0.08, 35.26], [-8.87, 1.01, 34.88], [-3.85, 0.05, 34.52], [-4.75, 4.22, 34.52], [-7.8, 0.26, 34.14], [-2.09, 2.05, 33.99], [-6.17, 1.31, 34.02], [-4.24, 1.1, 33.7], [-3.26, 2.03, 33.33], [-8.11, 4.7, 33.03], [-7.06, 3.94, 32.48], [-5.08, 4.16, 32.41], [-9.33, 4.66, 32.46], [-3.57, 2.85, 32.29], [-6.38, 1.99, 31.38], [-7.4, 2.91, 31.58], [-2.44, 3.58, 31.63], [-8.63, 2.76, 31.12], [-4.71, 0.42, 30.92], [-5.34, 1.62, 30.56], [-3.51, 0.14, 30.27], [-2.89, 4.16, 30.41], [-4.93, 2.32, 29.47], [-2.95, 1.02, 29.4], [-3.71, 2.03, 28.81], [-2.55, 4.54, 28.16], [-3.24, 2.7, 27.78]], "relaxed_positions_A": [[-7.86, 4.51, 6.51], [-5.62, 0.24, 7.79], [-6.17, 2.79, 7.73], [-7.2, 4.38, 8.12], [-9.66, 1.75, 8.46], [-8.69, 3.29, 8.74], [-8.1, 0.81, 8.73], [-5.55, 1.61, 10.14], [-6.63, 4.22, 9.98], [-8.14, 2.46, 11.35], [-8.77, 5.07, 11.34], [-9.65, 1.45, 11.87], [-7.23, 4.06, 11.79], [-6.37, 0.45, 12.31], [-5.71, 3.06, 12.31], [-7.9, 3.87, 13.59], [-9.0, 1.27, 13.59], [-5.71, 4.69, 14.88], [-6.37, 2.08, 14.88], [-7.24, 3.69, 15.36], [-9.66, 1.09, 15.36], [-8.78, 2.69, 15.84], [-8.12, 0.09, 15.84], [-5.49, 0.91, 17.12], [-6.59, 3.51, 17.12], [-8.12, 1.72, 18.41], [-8.78, 4.32, 18.41], [-9.66, 0.72, 18.89], [-7.24, 3.33, 18.89], [-6.37, 4.93, 19.37], [-5.71, 2.33, 19.37], [-7.9, 3.15, 20.66], [-9.0, 0.54, 20.66], [-5.71, 3.96, 21.94], [-6.37, 1.36, 21.94], [-7.24, 2.97, 22.37], [-9.66, 0.36, 22.4], [-8.74, 1.96, 22.9], [-8.11, 4.56, 22.87], [-5.55, 0.21, 24.19], [-6.43, 2.81, 24.06], [-8.03, 1.02, 25.45], [-8.71, 3.55, 25.38], [-9.57, 0.01, 25.91], [-7.16, 2.63, 25.71], [-6.45, 4.16, 26.46], [-5.86, 1.61, 26.51], [-9.04, 4.82, 27.6], [-3.03, 4.51, 6.51], [-0.79, 0.24, 7.79], [-1.34, 2.79, 7.73], [-2.37, 4.38, 8.12], [-4.83, 1.75, 8.46], [-3.86, 3.29, 8.74], [-3.27, 0.81, 8.73], [-0.72, 1.61, 10.14], [-1.8, 4.22, 9.98], [-3.31, 2.46, 11.35], [-3.94, 5.07, 11.34], [-4.82, 1.45, 11.87], [-2.4, 4.06, 11.79], [-1.54, 0.45, 12.31], [-0.88, 3.06, 12.31], [-3.07, 3.87, 13.59], [-4.17, 1.27, 13.59], [-0.88, 4.69, 14.88], [-1.54, 2.08, 14.88], [-2.41, 3.69, 15.36], [-4.83, 1.09, 15.36], [-3.95, 2.69, 15.84], [-3.29, 0.09, 15.84], [-0.66, 0.91, 17.12], [-1.76, 3.51, 17.12], [-3.29, 1.72, 18.41], [-3.95, 4.32, 18.41], [-4.83, 0.72, 18.89], [-2.41, 3.33, 18.89], [-1.54, 4.93, 19.37], [-0.88, 2.33, 19.37], [-3.07, 3.15, 20.66], [-4.17, 0.54, 20.66], [-0.88, 3.96, 21.94], [-1.54, 1.36, 21.94], [-2.41, 2.96, 22.44], [-4.83, 0.36, 22.42], [-3.96, 1.96, 22.87], [-3.31, 4.57, 22.89], [-0.6, 0.15, 24.24], [-1.85, 2.81, 24.23], [-3.41, 1.04, 25.44], [-4.04, 3.63, 25.39], [-4.89, 5.2, 25.95], [-2.55, 2.6, 26.02], [-1.62, 4.25, 26.5], [-1.01, 1.62, 26.43], [-4.31, 5.12, 27.66], [-12.69, 4.51, 6.51], [-10.45, 0.24, 7.79], [-11.0, 2.79, 7.73], [-12.03, 4.38, 8.12], [-0.0, 1.75, 8.46], [-13.51, 3.29, 8.74], [-12.93, 0.81, 8.73], [-10.38, 1.61, 10.14], [-11.46, 4.22, 9.98], [-12.97, 2.46, 11.35], [-13.6, 5.07, 11.34], [-14.48, 1.45, 11.87], [-12.06, 4.06, 11.79], [-11.19, 0.45, 12.31], [-10.54, 3.06, 12.31], [-12.73, 3.87, 13.59], [-13.83, 1.27, 13.59], [-10.54, 4.69, 14.88], [-11.19, 2.08, 14.88], [-12.07, 3.69, 15.36], [0.0, 1.09, 15.36], [-13.61, 2.69, 15.84], [-12.95, 0.09, 15.84], [-10.32, 0.91, 17.12], [-11.42, 3.51, 17.12], [-12.95, 1.72, 18.41], [-13.61, 4.32, 18.41], [0.0, 0.72, 18.89], [-12.07, 3.33, 18.89], [-11.19, 4.93, 19.37], [-10.54, 2.33, 19.37], [-12.73, 3.15, 20.66], [-13.83, 0.54, 20.66], [-10.54, 3.96, 21.94], [-11.19, 1.36, 21.94], [-12.08, 2.96, 22.43], [-0.01, 0.36, 22.45], [-13.62, 1.96, 22.88], [-12.95, 4.57, 22.89], [-10.24, 0.17, 24.16], [-11.47, 2.79, 24.2], [-12.95, 1.02, 25.5], [-13.62, 3.6, 25.6], [-14.48, 0.03, 26.06], [-12.07, 2.58, 26.01], [-11.14, 4.25, 26.34], [-10.38, 1.65, 26.29], [-13.96, 0.04, 27.79], [-0.51, 0.02, 51.08], [-14.1, 1.5, 50.85], [-0.9, 4.4, 50.18], [-0.35, 3.09, 50.01], [-1.88, 4.69, 49.17], [-13.88, 1.54, 48.61], [-0.33, 2.46, 48.79], [-9.28, 3.94, 48.06], [-1.3, 2.78, 47.83], [-12.26, 0.06, 47.71], [-13.36, 0.98, 47.38], [-11.1, 0.14, 47.09], [-10.16, 4.3, 47.07], [-14.44, 0.22, 46.7], [-12.93, 2.04, 46.45], [-1.5, 1.42, 46.37], [-10.71, 1.22, 46.3], [-11.74, 2.06, 45.84], [-14.12, 4.62, 45.64], [-0.62, 3.71, 45.24], [-9.81, 3.93, 45.01], [-12.95, 4.66, 44.98], [-11.43, 2.85, 44.77], [-1.14, 1.62, 44.44], [-0.24, 2.65, 44.44], [-12.5, 3.61, 44.07], [-13.59, 2.68, 43.71], [-9.97, 0.07, 43.59], [-1.63, 1.01, 43.21], [-11.11, 0.05, 42.85], [-12.0, 4.22, 42.85], [-0.55, 0.24, 42.55], [-9.3, 2.06, 42.28], [-13.4, 1.32, 42.25], [-11.45, 1.1, 42.01], [-10.46, 2.01, 41.61], [-0.84, 4.63, 41.49], [-14.35, 3.74, 41.06], [-12.4, 3.9, 40.86], [-2.03, 4.63, 40.85], [-10.78, 2.81, 40.55], [-13.83, 1.65, 40.25], [-0.24, 2.68, 40.25], [-9.71, 3.6, 39.91], [-1.38, 2.67, 39.53], [-12.24, 0.07, 39.42], [-13.33, 1.0, 39.05], [-11.1, 0.08, 38.7], [-10.21, 4.26, 38.7], [-14.4, 0.21, 38.4], [-12.9, 2.03, 38.1], [-1.54, 1.29, 38.09], [-10.73, 1.14, 37.89], [-11.71, 2.03, 37.46], [-14.09, 4.61, 37.34], [-0.58, 3.7, 36.94], [-9.78, 3.92, 36.71], [-12.92, 4.66, 36.66], [-11.42, 2.85, 36.4], [-1.14, 1.62, 36.1], [-0.24, 2.65, 36.1], [-12.5, 3.61, 35.74], [-13.59, 2.68, 35.37], [-9.97, 0.07, 35.25], [-1.63, 1.01, 34.88], [-11.11, 0.05, 34.51], [-12.0, 4.22, 34.51], [-0.55, 0.24, 34.24], [-9.32, 2.07, 33.97], [-13.4, 1.25, 34.05], [-11.47, 1.11, 33.71], [-10.48, 2.01, 33.29], [-0.84, 4.65, 33.17], [-14.32, 3.77, 32.74], [-12.38, 3.92, 32.61], [-2.03, 4.65, 32.55], [-10.8, 2.79, 32.22], [-13.84, 1.59, 32.11], [-0.25, 2.67, 32.01], [-9.75, 3.6, 31.51], [-1.39, 2.61, 31.35], [-12.27, 0.09, 31.2], [-13.09, 1.2, 31.04], [-11.35, 5.06, 30.18], [-10.37, 4.14, 30.3], [-13.12, 1.93, 29.92], [-11.47, 0.52, 28.99], [-12.32, 1.62, 28.81], [-10.6, 3.98, 28.21], [-12.21, 2.54, 27.86], [-7.76, 0.02, 51.08], [-6.86, 1.5, 50.85], [-8.15, 4.4, 50.18], [-7.59, 3.09, 50.01], [-9.12, 4.69, 49.17], [-6.63, 1.54, 48.61], [-7.58, 2.46, 48.79], [-2.03, 3.94, 48.06], [-8.54, 2.78, 47.83], [-5.02, 0.06, 47.71], [-6.11, 0.98, 47.38], [-3.86, 0.14, 47.09], [-2.92, 4.3, 47.07], [-7.2, 0.22, 46.7], [-5.69, 2.04, 46.45], [-8.75, 1.42, 46.37], [-3.47, 1.22, 46.3], [-4.49, 2.06, 45.84], [-6.88, 4.62, 45.64], [-7.86, 3.71, 45.24], [-2.57, 3.93, 45.01], [-5.71, 4.66, 44.98], [-4.18, 2.85, 44.77], [-8.38, 1.62, 44.44], [-7.49, 2.65, 44.44], [-5.26, 3.61, 44.07], [-6.35, 2.68, 43.71], [-2.72, 0.07, 43.59], [-8.88, 1.01, 43.21], [-3.86, 0.05, 42.85], [-4.76, 4.22, 42.85], [-7.79, 0.24, 42.55], [-2.05, 2.06, 42.28], [-6.16, 1.32, 42.25], [-4.2, 1.1, 42.01], [-3.22, 2.01, 41.61], [-8.09, 4.63, 41.49], [-7.1, 3.74, 41.06], [-5.16, 3.9, 40.86], [-9.28, 4.63, 40.85], [-3.53, 2.81, 40.55], [-6.59, 1.65, 40.25], [-7.48, 2.68, 40.25], [-2.47, 3.6, 39.91], [-8.62, 2.67, 39.53], [-5.0, 0.07, 39.42], [-6.09, 1.0, 39.05], [-3.86, 0.08, 38.7], [-2.96, 4.26, 38.7], [-7.16, 0.21, 38.4], [-5.66, 2.03, 38.1], [-8.78, 1.29, 38.09], [-3.49, 1.14, 37.89], [-4.47, 2.03, 37.46], [-6.84, 4.61, 37.34], [-7.83, 3.7, 36.94], [-2.54, 3.92, 36.71], [-5.68, 4.66, 36.66], [-4.17, 2.85, 36.4], [-8.38, 1.62, 36.1], [-7.49, 2.65, 36.1], [-5.26, 3.61, 35.74], [-6.35, 2.68, 35.37], [-2.72, 0.07, 35.25], [-8.88, 1.01, 34.88], [-3.86, 0.05, 34.51], [-4.76, 4.22, 34.51], [-7.81, 0.25, 34.13], [-2.1, 2.06, 33.98], [-6.17, 1.3, 34.03], [-4.25, 1.1, 33.69], [-3.27, 2.04, 33.31], [-8.11, 4.69, 33.03], [-7.06, 3.93, 32.48], [-5.09, 4.17, 32.41], [-9.33, 4.66, 32.45], [-3.58, 2.86, 32.27], [-6.39, 1.99, 31.36], [-7.4, 2.9, 31.58], [-2.44, 3.57, 31.61], [-8.64, 2.75, 31.11], [-4.7, 0.41, 30.91], [-5.35, 1.61, 30.55], [-3.5, 0.14, 30.26], [-2.88, 4.16, 30.38], [-4.94, 2.31, 29.46], [-2.94, 1.03, 29.39], [-3.72, 2.02, 28.8], [-2.56, 4.5, 28.19], [-3.26, 2.7, 27.76]], "largest_force_eV_per_A": 0.195}, "notes_on_the_results": {"warnings": ["GaF₃'s bare levels, and so the dipole, are those of its partly filled plane, and may be far from a real surface's. So may the line-up, where the crystals hardly bond.", "LiB₃O₅'s bare levels, and so the dipole, are those of its partly filled plane, and may be far from a real surface's. So may the line-up, where the crystals hardly bond.", "The calculated cell of GaF₃ differs in shape from its measured one by over 5%, so the fit and the strains may not be the real crystal's."]}, "run_times": ["structure search with the learned potential PET-MAD and D3 (324 atoms): 2,059 s on 16 vCPUs (AMD EPYC).", "r²SCAN+rVV10 potentials and edges of a bulk crystal in our DFT code, 2 runs (8 to 36 atoms): 7 to 8 s each on 16 vCPUs (AMD EPYC).", "HSE06 band edges of a bulk crystal in our DFT code (8 atoms): 15 s on 16 vCPUs (Intel Xeon).", "HSE06 band edges of a bulk crystal in our DFT code (36 atoms): 11 s on 60 vCPUs (AMD EPYC).", "r²SCAN+rVV10 relaxation of a slab in our DFT code, 5 runs (144 to 324 atoms): 149 to 2,699 s each on 16 vCPUs (AMD EPYC, Intel Xeon).", "r²SCAN+rVV10 single point of a slab in our DFT code, 5 runs (144 to 324 atoms): 98 to 789 s each on 16 vCPUs (Intel Xeon)."]}